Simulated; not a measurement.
{"series": "Loss of OH from Sb(OH)Z2 as a radical, in the gas", "what_changes": "the ligand Z, which stays", "about": "These values are gathered from the members' own records, and the series may have further members that aren't given here. A pair of members is compared in the methods that have both. The methods disagree on it if two put it in opposite orders, each by more than any stated margin, and it's otherwise too close to tell if one is within that margin. Signs are counted likewise. A percentage is null where the mean size is within the margin. Agreement between methods doesn't show that they're right.", "quantities": [{"quantity": "the reaction's enthalpy at 298 K, in kJ/mol", "methods_and_checks": ["Single points, in Gaussian bases, on PBE0-D3(BJ) structures, with shared vibrational and spin–orbit terms. CCSD(T) is in a triple-zeta basis, with MP2's correction to quadruple zeta. A member may never have been made. The check that follows covers only the members that are marked as within it. On 36 measured main-group bond enthalpies (nearly all to H, halogens or alkyls, and none of them to Ga or In), ωB97M-V is off by a mean of 10 kJ/mol (3.1%), and passes the marks that were set beforehand."], "members": [{"member": "SbH2(OH) (Z = H)", "ωB97M-V": 316.2, "PBE0-D3(BJ)": 308.8, "r²SCAN-D4": 308.0, "ωB97M(2)": 323.0, "CCSD(T)": 315.5}, {"member": "SbMe2(OH) (Z = Me)", "ωB97M-V": 345.7, "PBE0-D3(BJ)": 336.1, "r²SCAN-D4": 338.4, "ωB97M(2)": 353.2, "CCSD(T)": 345.8}, {"member": "SbCl2(OH) (Z = Cl)", "ωB97M-V": 352.5, "PBE0-D3(BJ)": 344.0, "r²SCAN-D4": 347.7, "ωB97M(2)": 360.9, "CCSD(T)": 352.9}, {"member": "Sb(OH)3 (Z = OH, hydroxo)", "ωB97M-V": 376.5, "PBE0-D3(BJ)": 366.4, "r²SCAN-D4": 370.4, "ωB97M(2)": 383.7, "CCSD(T)": 377.6}], "agreement": {"margin": 4.0, "all methods": {"on_each_member's_sign": {"agree": 4, "disagree": 0}, "on_each_pair's_order": {"agree": 6, "disagree": 0}}, "PBE0-D3(BJ) against ωB97M-V": {"on_each_member's_sign": {"agree": 4, "disagree": 0}, "on_each_pair's_order": {"agree": 6, "disagree": 0}, "mean_difference": -8.9, "mean_absolute_difference_as_percent_of_the_mean_size": 2.6, "mean_absolute_difference_in_changes_between_members_as_percent_of_their_mean_size": 4.9}, "r²SCAN-D4 against ωB97M-V": {"on_each_member's_sign": {"agree": 4, "disagree": 0}, "on_each_pair's_order": {"agree": 6, "disagree": 0}, "mean_difference": -6.6, "mean_absolute_difference_as_percent_of_the_mean_size": 1.9, "mean_absolute_difference_in_changes_between_members_as_percent_of_their_mean_size": 6.1}, "ωB97M(2) against ωB97M-V": {"on_each_member's_sign": {"agree": 4, "disagree": 0}, "on_each_pair's_order": {"agree": 6, "disagree": 0}, "mean_difference": 7.47, "mean_absolute_difference_as_percent_of_the_mean_size": 2.1, "mean_absolute_difference_in_changes_between_members_as_percent_of_their_mean_size": 2.7}, "CCSD(T) against ωB97M-V": {"on_each_member's_sign": {"agree": 4, "disagree": 0}, "on_each_pair's_order": {"agree": 6, "disagree": 0}, "mean_difference": 0.225, "mean_absolute_difference_as_percent_of_the_mean_size": 0.2, "mean_absolute_difference_in_changes_between_members_as_percent_of_their_mean_size": 3.0}}}, {"quantity": "the length of the bond that breaks, in Å", "methods_and_checks": ["Relaxed in PBE0-D3(BJ), in the DFT code. On 33 measured gas-phase bond lengths, PBE0-D3(BJ) is off by a mean of 0.009 Å (0.5%), and passes the marks that were set beforehand."], "members": [{"member": "SbH2(OH) (Z = H)", "PBE0-D3(BJ)": 1.97}, {"member": "SbMe2(OH) (Z = Me)", "PBE0-D3(BJ)": 1.982}, {"member": "SbCl2(OH) (Z = Cl)", "PBE0-D3(BJ)": 1.932}, {"member": "Sb(OH)3 (Z = OH, hydroxo)", "PBE0-D3(BJ)": 1.962}]}]}